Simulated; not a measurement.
{"formula": "Bi2O3", "space_group": "P2_1/c", "property": "the gap in a hybrid whose exact exchange follows the crystal's screening at every distance", "method": {"name": "a range-separated dielectric-dependent hybrid, starting from the crystal as relaxed in r²SCAN", "program": "dft", "run_in": "DD-RSH-CAM with spin–orbit coupling", "in_general": "DD-RSH-CAM (Chen et al., 2018, Phys. Rev. Materials 2, 073803) has full exact exchange at short range, and at long range a share 1/ε∞, by r²SCAN. Elements beyond Ni bring spin–orbit coupling, except beside some lanthanides. Zero-point motion is omitted. On 37 semiconductors without O or Cu, at measured cells, its mean error was 0.16 eV, and plain HSE06's 0.22. Many oxides' gaps are 0.5 to 1 eV too wide. The DFT code gives the permittivity, the screening and the levels. Our own scripts fit the range, and find the band edges, taking levels between the k-mesh's points from a like hybrid of shorter range."}, "notes": ["The DFT code calculated the crystal as relaxed in r²SCAN, with no atom moved, and made its orbitals self-consistent in the dielectric-dependent hybrid DD-RSH-CAM. Here its share of exact exchange falls from 100% at short range to 16.9% at long range, and the rest is PBE's. The share is half way down when two electrons are 0.37 Å apart."], "structure": {"cell": {"a": 5.87, "b": 8.222, "c": 7.514, "beta": 112.94}, "sites": [["Bi", "4e", 0.0239, 0.1821, 0.3623], ["Bi", "4e", 0.4589, 0.5419, 0.723], ["O", "4e", 0.232, 0.5288, 0.9911], ["O", "4e", 0.2652, 0.5478, 0.3731], ["O", "4e", 0.277, 0.1963, 0.2084]], "relaxed_in": "r²SCAN", "starting_structure": "a measured one from the Crystallography Open Database"}, "values": {"band_gap_by_DD-RSH-CAM_in_eV": 3.61, "excess_of_the_least_direct_gap_over_the_band_gap_by_DD-RSH-CAM_in_eV": 0.18, "electronic_permittivity_by_r²SCAN": 5.92, "inverse_range_of_the_screening_in_Å⁻¹": 1.29}, "notes_on_the_results": {"notes": ["The share at long range is the inverse of the electronic permittivity, which by perturbation theory in r²SCAN is 5.92, the mean of the principal values 5.54, 5.89 and 6.33.", "The inverse range, μ = 1.29 Å⁻¹, is fitted to the screening, as calculated at 1384 wavevectors in the random-phase approximation on r²SCAN's bands.", "Band gap in DD-RSH-CAM, with spin–orbit coupling: 3.61 eV, indirect, from a point near k = (0.14, 0, −0.52) to a point near k = (0.3, 0, 0.22). At their nearest, the two edges' k-points lie 0.23 Å⁻¹ apart. The least direct gap is 3.79 eV, at a point near k = (0.26, 0, 0.28). Without the coupling the band gap is 3.89 eV. The change that the coupling makes was found on a coarser k-mesh. Here k is in the reciprocal axes of the conventional cell."]}, "run_times": {"this_calculation": ["r²SCAN DFPT permittivity and Born charges with their ground state (20 atoms, 48 k-points, 288-point k-mesh for the field's response in a reduced basis): 5.1 min on 16 vCPUs (AMD EPYC).", "RPA@r²SCAN dielectric matrix at one q-point with its ground state (20 atoms, 2 k-points, 1,393 empty bands, 150 eV screening cutoff): 26 s on 16 vCPUs (AMD EPYC).", "DD-RSH-CAM single point, 2 runs (20 atoms): 32 s (12 k-points) and 79 s (36 k-points) on 16 vCPUs (AMD EPYC).", "DD-RSH-CAM's screened stand-in single point with band energies, 2 runs (20 atoms, bands at 10 k-points): 2.5 min (12 k-points) and 4.5 min (36 k-points) on 16 vCPUs (Intel Xeon).", "DD-RSH-CAM+SOC single point (20 atoms, 12 k-points): 4.9 min on 16 vCPUs (AMD EPYC).", "DD-RSH-CAM's screened stand-in+SOC single point with band energies (20 atoms, 12 k-points, bands at 3 k-points): 3.6 min on 32 vCPUs (AMD EPYC).", "Together these used 7.0 vCPU-hours."]}}